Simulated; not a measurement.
{"formula": "NiCr2O4", "space_group": "Ima2", "property": "phonon spectrum", "method": {"name": "harmonic phonons by finite displacements in r²SCAN+U", "program": "The DFT code for the forces and phonopy 4.13 for the interpolation, with our own scripts for the force constants and sums", "known_error": "In our tests of r²SCAN on magnetic insulators, mostly with a U, the highest optical frequency at Γ, without any longitudinal shift, was typically 1% from the measured one and at worst 35% (17 crystals), and the entropy, which lacks the spins' part, up to 22% too low (4)."}, "notes": ["The force constants are from frozen waves at 6 distinct wavevectors, on a superlattice that is at least 11 Å across.", "Its magnetic state has less symmetry than its space group, as has any distortion that comes with it, which can split modes, and where it makes two kinds of one named point, the softer is listed.", "The LO–TO splitting is from Born charges and ε∞ found by perturbation theory with PBEsol+U, on the crystal as relaxed in PBEsol+U, with a U of 2.8 eV on Cr and 6.2 eV on Ni, so the longitudinal modes and the highest frequency are less sure than the rest.", "The optical frequencies at Γ are without the shift of the longitudinal modes.", "The sums over the modes are given whether or not the crystal survives to each temperature, and leave out anharmonicity, thermal expansion and the spins' part.", "An instability between the calculated wavevectors could be missed, as could a weak one to a uniform strain.", "The Debye temperature is that of a Debye spectrum with the same mean frequency, and can lie far from the usual one, which rests on the sound waves.", "The dispersion's lines are in the reciprocal axes of the conventional cell, and run from Γ up to the wave that doubles the primitive cell. A point with * is interpolated, which is least sure for the lowest branches, and can make a real mode imaginary. At ζ = 0 the longitudinal modes have their shift for that direction. The moments make some equivalent directions unlike. Each line is only one of those, and its indices don't say which.", "Wavevectors q are in the reciprocal axes of the conventional cell. After ≡ comes the shortest equivalent one.", "The remaining notes are on the crystal's structure and ground state.", "In our tests on oxides, the gap in r²SCAN with a U missed measured ones by 0.5 eV on average, and was about as often too wide as too narrow.", "r²SCAN+U can choose the wrong magnetic order, or give one to a crystal that really has none.", "With a U, an order of the d orbitals can distort a crystal far more than it really does."], "caution": "Some of these results are doubtful; see the notes after them.", "structure": {"cell": {"a": 6.063, "b": 8.172, "c": 5.83}, "sites": [["Ni", "4b", 0.25, 0.1336, 0], ["Cr", "4a", 0, 0, 0.4994], ["Cr", "4b", 0.25, 0.7484, 0.2444], ["O", "4b", 0.25, 0.5045, 0.224], ["O", "4b", 0.25, 0.5085, 0.7734], ["O", "8c", 0.0291, 0.7428, 0.9958]], "relaxed_in": "r²SCAN+U (U = 2.4 eV on Ni and 1 eV on Cr)", "starting_structure": "a measured one from the Crystallography Open Database"}, "values": {"has_imaginary_modes": false, "highest_frequency_cm-1": 706, "optical_frequencies_at_gamma_cm-1": [185, 192, 195, 200, 200, 201, 205, 207, 214, 309, 311, 368, 369, 369, 425, 427, 429, 435, 449, 449, 451, 455, 461, 469, 482, 489, 489, 490, 509, 520, 524, 548, 590, 603, 603, 610, 611, 651, 685], "highest_longitudinal_frequency_at_gamma_cm-1": 692, "frequencies_at_zone_boundary_cm-1": {"q = (0, 0, 1) ≡ (0, 1, 0)": [82, 126, 136, 145, 184, 184, 189, 197, 254, 260, 260, 269, 281, 282, 294, 297, 363, 388, 401, 432, 432, 449, 458, 464, 466, 469, 469, 475, 484, 496, 543, 558, 564, 566, 571, 581, 582, 592, 633, 648, 650, 666], "q = (0, 1/2, 1/2)": [88, 108, 135, 141, 170, 192, 198, 204, 208, 249, 266, 270, 277, 294, 296, 345, 355, 398, 421, 423, 437, 450, 457, 458, 462, 462, 467, 478, 493, 495, 536, 543, 545, 558, 563, 572, 591, 598, 635, 644, 663, 691], "q = (1/2, 1/2, 0)": [91, 99, 144, 146, 178, 190, 195, 200, 215, 244, 270, 273, 280, 281, 296, 347, 352, 416, 424, 427, 430, 450, 451, 456, 468, 472, 477, 482, 486, 490, 518, 542, 546, 560, 571, 585, 591, 593, 618, 629, 671, 706], "q = (1/2, 0, 1/2)": [128, 128, 138, 138, 188, 188, 199, 199, 263, 263, 268, 268, 284, 284, 290, 290, 373, 373, 416, 416, 446, 446, 456, 456, 464, 464, 482, 482, 491, 491, 550, 550, 560, 560, 576, 576, 591, 591, 643, 643, 651, 651]}, "dispersion_cm-1": {"(ζ, 0, 0)": {"ζ = 0": [0, 0, 0, 185, 192, 195, 200, 200, 205, 205, 207, 215, 309, 311, 368, 369, 369, 425, 427, 432, 447, 449, 451, 455, 461, 462, 482, 489, 489, 490, 500, 509, 520, 524, 548, 603, 603, 610, 611, 651, 685, 692], "ζ = 1/2*": [92, 94, 157, 158, 186, 187, 195, 210, 213, 224, 229, 262, 276, 316, 326, 339, 344, 401, 422, 430, 438, 440, 454, 456, 468, 475, 477, 481, 488, 493, 513, 543, 547, 560, 575, 582, 592, 598, 606, 639, 668, 695], "ζ = 1": [82, 126, 136, 145, 184, 184, 189, 197, 254, 260, 260, 269, 281, 282, 294, 297, 363, 388, 401, 432, 432, 449, 458, 464, 466, 469, 469, 475, 484, 496, 543, 558, 564, 566, 571, 581, 582, 592, 633, 648, 650, 666]}, "(0, ζ, 0)": {"ζ = 0": [0, 0, 0, 185, 195, 198, 200, 200, 201, 205, 207, 214, 309, 311, 368, 369, 377, 425, 427, 429, 435, 449, 449, 451, 455, 461, 469, 482, 489, 490, 509, 520, 524, 548, 563, 590, 603, 603, 611, 650, 685, 685], "ζ = 1/2*": [67, 86, 136, 160, 169, 173, 202, 203, 210, 222, 227, 240, 296, 312, 340, 342, 367, 400, 423, 432, 433, 447, 453, 458, 461, 468, 474, 477, 482, 496, 531, 533, 539, 559, 566, 587, 595, 604, 624, 643, 667, 688], "ζ = 1": [82, 126, 136, 145, 184, 184, 189, 197, 254, 260, 260, 269, 281, 282, 294, 297, 363, 388, 401, 432, 432, 449, 458, 464, 466, 469, 469, 475, 484, 496, 543, 558, 564, 566, 571, 581, 582, 592, 633, 648, 650, 666]}, "(0, 0, ζ)": {"ζ = 0": [0, 0, 0, 185, 192, 199, 200, 200, 201, 205, 208, 214, 309, 311, 368, 369, 371, 425, 427, 429, 435, 449, 449, 452, 458, 461, 469, 482, 489, 490, 505, 520, 524, 548, 560, 590, 603, 608, 610, 651, 677, 685], "ζ = 1/2*": [72, 110, 144, 162, 178, 184, 200, 210, 217, 221, 223, 269, 273, 317, 333, 340, 342, 405, 410, 428, 443, 443, 447, 457, 461, 470, 471, 471, 484, 497, 535, 549, 550, 557, 560, 574, 593, 599, 634, 649, 661, 676], "ζ = 1": [82, 126, 136, 145, 184, 184, 189, 197, 254, 260, 260, 269, 281, 282, 294, 297, 363, 388, 401, 432, 432, 449, 458, 464, 466, 469, 469, 475, 484, 496, 543, 558, 564, 566, 571, 581, 582, 592, 633, 648, 650, 666]}}, "density_of_states": {"bin_width_cm-1": 40, "percent_of_modes": [0, 1, 3, 5, 8, 7, 5, 6, 5, 2, 7, 16, 6, 8, 10, 3, 5, 1]}, "mean_frequency_cm-1": 401, "mean_frequency_by_element_cm-1": {"Ni": 212, "Cr": 323, "O": 487}, "debye_temperature_of_the_mean_frequency_K": 770, "widest_gap_cm-1": 0, "zero_point_energy_meV_per_atom": 74.6, "vibrational_free_energy_meV_per_atom": {"50 K": 75, "100 K": 74, "200 K": 68, "298 K": 55, "600 K": -17, "1000 K": -168}, "vibrational_entropy_J_per_K_mol_atoms": {"50 K": 0.5, "100 K": 2.7, "200 K": 9.0, "298 K": 15.3, "600 K": 29.9, "1000 K": 41.9}, "isochoric_heat_capacity_J_per_K_mol_atoms": {"50 K": 1.4, "100 K": 5.4, "200 K": 13.4, "298 K": 18.1, "600 K": 22.9, "1000 K": 24.2}, "isochoric_specific_heat_at_298_K_J_per_g_K": 0.559, "mean_on_site_force_constant_N_per_m": {"Ni": 188, "Cr": 379, "O": 240}, "rms_displacement_along_one_axis_at_298_K_Å": {"Ni": 0.07, "Cr": 0.059, "O": 0.07}, "rms_displacement_along_one_axis_at_0_K_Å": {"Ni": 0.04, "Cr": 0.036, "O": 0.05}, "rms_displacement_by_axis_at_298_K_Å": {"Ni": {"a": 0.068, "b": 0.073, "c": 0.067}, "Cr": {"a": 0.06, "b": 0.06, "c": 0.058}, "O": {"a": 0.071, "b": 0.071, "c": 0.067}}}, "measured": ["Measured on Cr2NiO4 (I41/amd): heat capacity 141.6 J/(mol K), or 20.23 J/(K·mol of atoms) (polycrystal, 298.15 K, adiabatic calorimetry).", "Measured on Cr2NiO4 (I41/amd): heat capacity 141.6 J/(mol K) (polycrystal, 298.15 K, adiabatic calorimetry).", "Measured on NiCr2O4 (phase not stated): heat capacity 148.8 J/(mol K) (298 K).", "Measured on Cr2NiO4 (I41/amd): standard entropy 140 J/(mol K) (polycrystal, 298.15 K, adiabatic calorimetry).", "Measured on NiCr2O4 (spinel): standard entropy 140 J/(mol K) (298 K, normal spinel, includes magnetic entropy).", "Measured on Cr2NiO4 (I41/amd): standard entropy 140 J/(mol K), or 20 J/(K·mol of atoms) (polycrystal, 298.15 K, adiabatic calorimetry)."], "ground_state": {"method": "r²SCAN+U", "program": "dft", "energy_above_hull_meV_per_atom": 22, "magnetic_order": "antiferromagnetic", "kind_of_order_is_decided_in_this_method": false}, "notes_on_the_results": {"notes": ["The zone's boundary is listed only where a wave doubles the cell. The softest mode there has 50% of its kinetic energy on Cr and 44% on O, and moves the atoms mostly along a.", "The spectrum has no gap wider than 6 cm⁻¹.", "The forces are those of its calculated antiferromagnetic order at 0 K.", "Its d or f orbitals are ordered, and how its modes split depends on which of their states the search found.", "The remaining notes are on the crystal's structure and ground state.", "The crystal's structure is within 0.1 Å of space group Imma.", "The crystal's relaxation began in space group I4_1/amd with 14 atoms in the primitive cell, and didn't keep that symmetry.", "The magnetic order is undecided, since the lowest states are too close to rank with confidence.", "In rougher runs, whose k-points may differ, another magnetic order lies only 0.6 meV per Ni or Cr atom above the one that is given, and has a gap in r²SCAN+U that is about 0.5 eV narrower."]}, "run_times": {"this_property": ["r²SCAN+U single point, 190 runs (spin-polarised): from 25 s (28 atoms, 96 k-points) to 6.5 min (56 atoms, 48 k-points) on 16 vCPUs, summing to 8.9 h.", "PBEsol+U single point, 2 runs (28 atoms, 36 k-points, spin-polarised): 57 to 69 s each on 4 vCPUs (Intel Xeon).", "PBEsol+U search for the lowest filling of the orbitals (28 atoms, 8 k-points, spin-polarised, light settings): 5.6 min on 4 vCPUs (Intel Xeon).", "PBEsol+U relaxation, 2 runs (28 atoms, spin-polarised): 43 s (144 k-points, 2 steps) and 48 s (36 k-points, 6 steps) on 16 vCPUs (Intel Xeon).", "PBEsol+U single point with band energies, 2 runs (28 atoms, 144 k-points, spin-polarised): 19 s (bands at 35 k-points) and 38 s (bands at 99 k-points) on 16 vCPUs (AMD EPYC).", "PBEsol+U DFPT permittivity and Born charges with their ground state (28 atoms, 60 k-points, 96-point k-mesh for the field's response in a reduced basis, spin-polarised): 5.6 min on 16 vCPUs (AMD EPYC).", "phonopy, phonon spectrum and thermal properties from given force constants (14 atoms): 7 s on 4 vCPUs (AMD EPYC).", "phonopy, phonon density of states from given force constants (14 atoms): 4 s on 4 vCPUs (AMD EPYC).", "phonopy, phonon dispersion from given force constants (14 atoms): 1 s on 4 vCPUs (AMD EPYC).", "Together these used 145 vCPU-hours."]}}